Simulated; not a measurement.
{"property": "energy of a planar fault", "host": "AlSb", "host_structure": "zinc-blende", "fault": "coherent twin boundary on (1 1 1)", "condition": "10×10²⁰ free holes per cm³", "series": ["The coherent twin boundary on (1 1 1) in zinc-blende AlSb, by free carriers"], "definition": "The energy is the excess over the perfect crystal, for each unit of the fault's area. The twin is a rotated one, which keeps the crystal's polarity. The carriers have a uniform background of opposite charge in place of dopants, in the neutral crystal's lattice. The smearing weakens their binding, and a deep level can draw only on the carriers of this short cell.", "method": "r²SCAN, with plane waves and PAW, in a periodic cell of 40 atoms with no vacuum, and two boundaries in its 71 Å. The stacking defines the structure, so none was searched for. The atoms and the cell relaxed along the normal, keeping the threefold symmetry. The plane waves faded out smoothly about a cutoff of 300 eV, with Gaussian smearing of 0.1 eV, and energies are taken to zero width. It was relaxed on 12×12×1 k-points, and its energy is on 23×23×2. The DFT code's search for lower electronic states ran on each final structure, and included magnetic ones. HSE06, PBEsol and LDA repeated it as single points on r²SCAN's structures, at 300, 300 and 300 eV. The structures were scaled by 0.997 for PBEsol and 0.989 for LDA, which brings the pure host to that functional's own volume. HSE06 took the coarser mesh, and its energies add r²SCAN's change from that to the finer one. There is no spin–orbit coupling, and no vibration or temperature. Neighbours are listed out to 3.26 Å, or to 1.22 times the nearest one's distance if that is more.", "known_errors": "Against measured intrinsic, I2 and single Shockley faults in 20 semiconductors, the median error was 10% (6 mJ/m²) in r²SCAN, 11% in HSE06, 18% in PBEsol and 29% in LDA. r²SCAN missed by a factor of 1.7 to 4.6 in ZnO, where it was low, and in GaN, InN, BeO, ZnS and ZnSe, where it was high. Other stackings' energies weren't checked. Cells half as long again moved 14 faults' energies by 1.2 mJ/m² (0.5%) on average, and at most by 9 (2.5%). The effect of strain or of carriers hasn't been checked against measurements.", "fault_energy_mJ_per_m2": {"r2SCAN": 12.2, "HSE06": 11.1, "PBEsol": 8.3, "LDA": 8.8}, "agreement": "The methods agree on the sign. They span 3.9, or 39% of their mean size.", "at_the_fault_r2SCAN": {"energy_for_each_cell_of_the_plane_meV": 12.6, "area_of_that_cell_ang2": 16.53, "on_the_coarser_mesh_mJ_per_m2": 13.8, "expansion_along_the_normal_ang": 0.021, "layers_by_cubic_or_hexagonal_stacking": "ccccchccccccccchcccc", "nearest_inequivalent_atoms": [{"element": "Al", "height_ang": -4.92, "stacking": "cubic", "neighbours_ang": "4 Sb at 2.675", "bader_charge_e": 1.83}, {"element": "Sb", "height_ang": -2.24, "stacking": "cubic", "neighbours_ang": "4 Al at 2.677", "bader_charge_e": -1.77}, {"element": "Al", "height_ang": -1.34, "stacking": "hexagonal", "neighbours_ang": "3 Sb at 2.678, 1 Sb at 2.686", "bader_charge_e": 1.82}, {"element": "Sb", "height_ang": 1.34, "stacking": "hexagonal", "neighbours_ang": "3 Al at 2.677, 1 Al at 2.686", "bader_charge_e": -1.77}, {"element": "Al", "height_ang": 2.24, "stacking": "cubic", "neighbours_ang": "4 Sb at 2.676", "bader_charge_e": 1.83}, {"element": "Sb", "height_ang": 4.91, "stacking": "cubic", "neighbours_ang": "4 Al at 2.675", "bader_charge_e": -1.78}]}, "perfect_crystal_r2SCAN": {"space_group": "F-43m (216)", "unstrained_cell_to_which_the_indices_refer": {"a_ang": 6.178, "b_ang": 6.178, "c_ang": 6.178, "alpha": 90.0, "beta": 90.0, "gamma": 90.0}, "bulk_modulus_at_fixed_shape_and_sites_GPa": 56, "unstrained_gap_eV": 1.5, "atoms": [{"element": "Sb", "neighbours_ang": "4 Al at 2.675", "bader_charge_e": -1.77}, {"element": "Al", "neighbours_ang": "4 Sb at 2.675", "bader_charge_e": 1.83}]}, "structure_r2SCAN": {"space_group": "P6_3mc (186)", "cell_ang": [[4.368, 0.0, 0.0], [2.184, 3.783, 0.0], [0.0, 0.0, 71.377]], "atoms_ang": ["Al 0.000 0.000 -0.020", "Sb 0.000 0.000 2.655", "Al 4.368 2.522 3.547", "Sb 4.368 2.522 6.222", "Al 2.184 1.261 7.114", "Sb 2.184 1.261 9.789", "Al 0.000 0.000 10.681", "Sb 0.000 0.000 13.355", "Al 4.368 2.522 14.247", "Sb 4.368 2.522 16.921", "Al 2.184 1.261 17.821", "Sb 2.184 1.261 20.507", "Al 4.368 2.522 21.404", "Sb 4.368 2.522 24.076", "Al 0.000 0.000 24.968", "Sb 0.000 0.000 27.643", "Al 2.184 1.261 28.535", "Sb 2.184 1.261 31.211", "Al 4.368 2.522 32.102", "Sb 4.368 2.522 34.778", "Al 0.000 0.000 35.669", "Sb 0.000 0.000 38.344", "Al 2.184 1.261 39.236", "Sb 2.184 1.261 41.911", "Al 4.368 2.522 42.803", "Sb 4.368 2.522 45.477", "Al 0.000 0.000 46.369", "Sb 0.000 0.000 49.044", "Al 2.184 1.261 49.936", "Sb 2.184 1.261 52.610", "Al 4.368 2.522 53.510", "Sb 4.368 2.522 56.195", "Al 2.184 1.261 57.092", "Sb 2.184 1.261 59.765", "Al 0.000 0.000 60.657", "Sb 0.000 0.000 63.332", "Al 4.368 2.522 64.224", "Sb 4.368 2.522 66.899", "Al 2.184 1.261 67.791", "Sb 2.184 1.261 70.466"]}, "notes_on_the_results": {"doubts": ["In HSE06 the DFT code warned of excitonic_instability. That is a numerical caution on a cell with little or no gap, and not a finding."]}, "run_times": ["r²SCAN relaxation of the perfect crystal, in the DFT code (2 atoms): 8 s on 8 vCPUs (AMD EPYC).", "r²SCAN relaxation of a fault, with single points of it and of the perfect crystal, in the DFT code (40 atoms): 646 s on 16 vCPUs (AMD EPYC 9755).", "HSE06 single points on r²SCAN's structures, in the DFT code (40 atoms): 898 s on 16 vCPUs (Intel Xeon 6975P-C).", "PBEsol search for the perfect crystal's volume, in the DFT code (2 atoms): 4 s on 8 vCPUs (AMD EPYC).", "PBEsol single points on r²SCAN's structures, in the DFT code (40 atoms): 282 s on 16 vCPUs (Intel Xeon).", "LDA search for the perfect crystal's volume, in the DFT code (2 atoms): 4 s on 8 vCPUs (AMD EPYC).", "LDA single points on r²SCAN's structures, in the DFT code (40 atoms): 321 s on 16 vCPUs (Intel Xeon)."]}